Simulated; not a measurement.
{"formula": "AgHgSI", "space_group": "P2_12_12_1", "property": "effective masses", "method": {"name": "r²SCAN+rVV10 without spin–orbit coupling or phonons, as the bare bands' conductivity masses, averaged over each edge's carriers at 300 K", "program": "The DFT code and BoltzTraP2 26.3.1", "known_error": "In our tests against HSE06 with spin–orbit coupling, r²SCAN's mean masses were 8% off for the electrons of 12 semiconductors and 13% off for the holes of nine, which were mostly too light."}, "notes": ["A carrier's mass is the harmonic mean over directions.", "The distance to the next band is the least at one k-point, among the states within 0.1 eV of the edge.", "Spin–orbit coupling on its heavy atoms can change the masses markedly.", "The remaining notes are on the crystal's structure and ground state.", "r²SCAN+rVV10 puts Cu's and Ag's filled d levels too high, so such a compound's gap is typically 0.6 to 1.1 eV too narrow, and can close."], "values": {"electron_mass_mₑ": 0.3, "electron_masses_by_direction_mₑ": {"along a": 0.23, "along c": 0.35, "along b": 0.36}, "electron_density_of_states_mass_mₑ": 0.3, "effective_density_of_conduction_states_at_300_K_per_cm3": 4.1e+18, "conduction_bottom_at": "Γ", "distance_to_the_next_conduction_band_eV": 1.02, "hole_mass_mₑ": 1.9, "hole_masses_by_direction_mₑ": {"along b": 0.84, "along c": 3.5, "along a": 7.1}, "hole_density_of_states_mass_mₑ": 4.1, "effective_density_of_valence_states_at_300_K_per_cm3": 2.1e+20, "valence_top_at": "Γ", "distance_to_the_next_valence_band_eV": 0.0}, "structure": {"cell": {"a": 7.089, "b": 7.693, "c": 8.456}, "sites": [["Ag", "4a", 0.1069, 0.1722, 0.3957], ["Hg", "4a", 0.2515, 0.7287, 0.4851], ["S", "4a", 0.0004, 0.3604, 0.1549], ["I", "4a", 0.0097, 0.3837, 0.6486]], "relaxed_in": "r²SCAN+rVV10", "starting_structure": "a calculated one from the Materials Project"}, "ground_state": {"method": "r²SCAN+rVV10", "program": "dft", "energy_above_hull_meV_per_atom": 0, "magnetic_order": "none"}, "run_times": {"this_property": ["r²SCAN+rVV10 single point with band energies, 6 runs (16 atoms, 24 k-points): from 14 s (bands at 30 k-points) to 1.9 min (bands at 320 k-points) on 16 vCPUs (AMD EPYC), summing to 5.9 min.", "BoltzTraP2, band interpolation and Boltzmann transport (16 atoms, 7 bands, 536 irreducible k-points): 9 s on 4 vCPUs (AMD EPYC).", "Together these used 95 vCPU-minutes."]}}